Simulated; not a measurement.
{"material": "amorphous Ta₀.₈La₀.₂O₂.₃ on 4H-SiC", "family": "amorphous insulators on GaN and silicon carbide", "design": {"channel": "4H-SiC", "host": "Ta", "guest": "La", "share": 0.2, "nitrogen": 0}, "what": "one periodic stack of amorphous Ta₀.₈La₀.₂O₂.₃ and 4H-SiC(0001), with two interfaces", "formula": "La6Ta24C120H24O81Si120", "method": "Quenched from the melt with the learned potential PET-MAD, and partly relaxed in r²SCAN with the channel's inner planes held. The barriers use this stack's line-up, HSE06 edges for the channel, and dielectric-dependent PBE0 edges for the vibrating glass. The channel is two mirrored halves, whose backs are capped with hydrogen and face each other across a gap.", "check_against_measurements": {"summary": "Barriers for holes were compared with 18 photoemission values from three groups, mostly of simple oxides on GaN. A change of insulator within one group's values was 0.63 eV off, against 1.03 eV for predicting no change, but among the metal oxides alone it was hardly better than predicting no change. Barriers for electrons failed the same check (1.6 eV off, no better than no change), and oxynitrides, the interface's own dipole and the other properties are unchecked.", "properties": {"barrier for holes": {"bar": "missed, with an error in a change of 0.63 eV, where 0.5 was allowed and predicting no change gives 1.03", "least_change_taken_as_resolved": "0.65 eV"}}, "failed": {"barrier for electrons": "an error in a change of 1.63 eV, against a bar of 0.50 and 1.60 for predicting no change"}}, "known_limit": "Against 12 measured cases on GaN and SiC, ten of this method's conduction edges were within about 0.8 eV, as often high as low. MgO's was about 3 eV too low, and that of an oxide of Al and Ti 1.5 eV too high. So a change in the barrier for electrons between insulators was no better than predicting none.", "caveats": ["By our own rule, a cell is partly crystallised if its cations' strongest Bragg peak is over half a perfect crystal's. Glassy ones have 0.15 to 0.4 of it, and some lie between.", "The hybrid's gaps of these glasses can miss those of real films by about 2 eV either way. Silica's is 9.9 eV against a measured 8.9 (Afanas'ev and Stesmans, 2000), and MgO's barriers on GaN are 2.3 eV for holes and 0.1 for electrons, against a measured 1.2 and 2.8 (Supardan and colleagues, 2019)."], "quench_ps": 13.8, "partly_crystallised": false, "strongest_bragg_peak_of_the_cations": 0.218, "barriers_ev": {"electrons": 0.22, "holes": 2.332}, "r2scan_gap_at_one_k_point_ev": 2.33, "largest_force_left_ev_angstrom": 0.07, "structure_from_learned_potential": {"lattice_angstrom": [[9.228, 5.328, 0.0], [-9.228, 5.328, 0.0], [0.0, 0.0, 47.344]], "sites_fractional": [["Si", 0.9974, 0.4987, 0.583], ["Si", 0.1656, 0.8344, 0.5786], ["Si", 0.9904, 0.9965, 0.5806], ["Si", 0.1666, 0.3352, 0.5782], ["Si", 0.332, 0.6698, 0.5778], ["Si", 0.3261, 0.1693, 0.5803], ["Si", 0.4995, 0.5032, 0.5771], ["Si", 0.663, 0.8332, 0.5786], ["Si", 0.4978, 0.0037, 0.5781], ["Si", 0.6632, 0.3332, 0.5778], ["Si", 0.8303, 0.6656, 0.5779], ["Si", 0.8307, 0.1663, 0.5794], ["C", 0.1622, 0.6646, 0.5667], ["C", 0.3307, 0.0039, 0.566], ["C", 0.1609, 0.1646, 0.566], ["C", 0.3336, 0.5041, 0.5649], ["C", 0.4977, 0.8365, 0.5653], ["C", 0.4955, 0.3334, 0.5656], ["C", 0.6658, 0.6686, 0.5646], ["C", 0.8281, 0.9991, 0.5653], ["C", 0.6642, 0.1678, 0.5654], ["C", 0.8332, 0.4988, 0.5664], ["C", 0.9983, 0.8328, 0.5663], ["C", 0.9986, 0.3359, 0.5669], ["Si", 0.1649, 0.6653, 0.5262], ["Si", 0.3327, 0.0011, 0.5259], ["Si", 0.1653, 0.1657, 0.5261], ["Si", 0.3334, 0.5008, 0.5253], ["Si", 0.4999, 0.8342, 0.5255], ["Si", 0.4988, 0.3329, 0.5256], ["Si", 0.6668, 0.6674, 0.5252], ["Si", 0.8326, 0.9999, 0.5259], ["Si", 0.6663, 0.1666, 0.5256], ["Si", 0.8342, 0.4996, 0.5261], ["Si", 0.9998, 0.8336, 0.5261], ["Si", 0.9996, 0.3342, 0.5264], ["C", 0.1667, 0.5, 0.5125], ["C", 0.3333, 0.8333, 0.5125], ["C", 0.1667, 1.0, 0.5125], ["C", 0.3333, 0.3333, 0.5125], ["C", 0.5, 0.6667, 0.5125], ["C", 0.5, 0.1667, 0.5125], ["C", 0.6667, 0.5, 0.5125], ["C", 0.8333, 0.8333, 0.5125], ["C", 0.6667, 1.0, 0.5125], ["C", 0.8333, 0.3333, 0.5125], ["C", 0.0, 0.6667, 0.5125], ["C", 0.0, 0.1667, 0.5125], ["Si", 0.1667, 0.5, 0.4725], ["Si", 0.3333, 0.8333, 0.4725], ["Si", 0.1667, 1.0, 0.4725], ["Si", 0.3333, 0.3333, 0.4725], ["Si", 0.5, 0.6667, 0.4725], ["Si", 0.5, 0.1667, 0.4725], ["Si", 0.6667, 0.5, 0.4725], ["Si", 0.8333, 0.8333, 0.4725], ["Si", 0.6667, 1.0, 0.4725], ["Si", 0.8333, 0.3333, 0.4725], ["Si", 0.0, 0.6667, 0.4725], ["Si", 0.0, 0.1667, 0.4725], ["C", 0.1667, 0.6667, 0.4591], ["C", 0.3333, 0.0, 0.4591], ["C", 0.1667, 0.1667, 0.4591], ["C", 0.3333, 0.5, 0.4591], ["C", 0.5, 0.8333, 0.4591], ["C", 0.5, 0.3333, 0.4591], ["C", 0.6667, 0.6667, 0.4591], ["C", 0.8333, 0.0, 0.4591], ["C", 0.6667, 0.1667, 0.4591], ["C", 0.8333, 0.5, 0.4591], ["C", 0.0, 0.8333, 0.4591], ["C", 0.0, 0.3333, 0.4591], ["Si", 0.1667, 0.6667, 0.4193], ["Si", 0.3333, 0.0, 0.4193], ["Si", 0.1667, 0.1667, 0.4193], ["Si", 0.3333, 0.5, 0.4193], ["Si", 0.5, 0.8333, 0.4193], ["Si", 0.5, 0.3333, 0.4193], ["Si", 0.6667, 0.6667, 0.4193], ["Si", 0.8333, 0.0, 0.4193], ["Si", 0.6667, 0.1667, 0.4193], ["Si", 0.8333, 0.5, 0.4193], ["Si", 0.0, 0.8333, 0.4193], ["Si", 0.0, 0.3333, 0.4193], ["C", 1.0, 0.5, 0.4061], ["C", 0.1667, 0.8333, 0.4061], ["C", 0.0, 0.0, 0.4061], ["C", 0.1667, 0.3333, 0.4061], ["C", 0.3333, 0.6667, 0.4061], ["C", 0.3333, 0.1667, 0.4061], ["C", 0.5, 0.5, 0.4061], ["C", 0.6667, 0.8333, 0.4061], ["C", 0.5, 1.0, 0.4061], ["C", 0.6667, 0.3333, 0.4061], ["C", 0.8333, 0.6667, 0.4061], ["C", 0.8333, 0.1667, 0.4061], ["Si", 1.0, 0.5, 0.3661], ["Si", 0.1667, 0.8333, 0.3661], ["Si", 0.0, 0.0, 0.3661], ["Si", 0.1667, 0.3333, 0.3661], ["Si", 0.3333, 0.6667, 0.3661], ["Si", 0.3333, 0.1667, 0.3661], ["Si", 0.5, 0.5, 0.3661], ["Si", 0.6667, 0.8333, 0.3661], ["Si", 0.5, 1.0, 0.3661], ["Si", 0.6667, 0.3333, 0.3661], ["Si", 0.8333, 0.6667, 0.3661], ["Si", 0.8333, 0.1667, 0.3661], ["C", 0.1667, 0.6667, 0.3528], ["C", 0.3333, 0.0, 0.3528], ["C", 0.1667, 0.1667, 0.3528], ["C", 0.3333, 0.5, 0.3528], ["C", 0.5, 0.8333, 0.3528], ["C", 0.5, 0.3333, 0.3528], ["C", 0.6667, 0.6667, 0.3528], ["C", 0.8333, 0.0, 0.3528], ["C", 0.6667, 0.1667, 0.3528], ["C", 0.8333, 0.5, 0.3528], ["C", 0.0, 0.8333, 0.3528], ["C", 0.0, 0.3333, 0.3528], ["H", 0.1667, 0.6667, 0.3302], ["H", 0.3333, 0.0, 0.3302], ["H", 0.1667, 0.1667, 0.3302], ["H", 0.3333, 0.5, 0.3302], ["H", 0.5, 0.8333, 0.3302], ["H", 0.5, 0.3333, 0.3302], ["H", 0.6667, 0.6667, 0.3302], ["H", 0.8333, 0.0, 0.3302], ["H", 0.6667, 0.1667, 0.3302], ["H", 0.8333, 0.5, 0.3302], ["H", 0.0, 0.8333, 0.3302], ["H", 0.0, 0.3333, 0.3302], ["Si", 0.0025, 0.5041, 0.9992], ["Si", 0.167, 0.8368, 0.998], ["Si", 0.0023, 0.0054, 0.9991], ["Si", 0.1688, 0.3358, 0.0011], ["Si", 0.3401, 0.6702, 0.9998], ["Si", 0.3335, 0.1665, 0.0002], ["Si", 0.5028, 0.5016, 0.0], ["Si", 0.6662, 0.8358, 0.0004], ["Si", 0.4992, 0.9959, 0.9993], ["Si", 0.6669, 0.3343, 0.9994], ["Si", 0.8319, 0.6684, 0.0001], ["Si", 0.8385, 0.1709, 0.9993], ["C", 0.1705, 0.6713, 0.0119], ["C", 0.3339, 1.0, 0.0126], ["C", 0.1682, 0.1683, 0.0137], ["C", 0.336, 0.5018, 0.0133], ["C", 0.5015, 0.8347, 0.0145], ["C", 0.5006, 0.3333, 0.013], ["C", 0.6671, 0.6689, 0.0136], ["C", 0.8355, 0.0029, 0.0127], ["C", 0.6677, 0.1671, 0.0115], ["C", 0.8335, 0.5013, 0.0129], ["C", 0.0005, 0.836, 0.012], ["C", 0.0018, 0.337, 0.0134], ["Si", 0.1675, 0.668, 0.0524], ["Si", 0.3332, 0.9994, 0.0528], ["Si", 0.1668, 0.1667, 0.0533], ["Si", 0.3339, 0.5005, 0.0531], ["Si", 0.5, 0.8335, 0.0535], ["Si", 0.5, 0.3332, 0.053], ["Si", 0.6667, 0.6671, 0.0532], ["Si", 0.8339, 0.0006, 0.0529], ["Si", 0.6669, 0.1667, 0.0525], ["Si", 0.8333, 0.5001, 0.0529], ["Si", 0.0002, 0.8339, 0.0526], ["Si", 0.0001, 0.334, 0.0531], ["C", 0.1667, 0.5, 0.0664], ["C", 0.3333, 0.8333, 0.0664], ["C", 0.1667, 1.0, 0.0664], ["C", 0.3333, 0.3333, 0.0664], ["C", 0.5, 0.6667, 0.0664], ["C", 0.5, 0.1667, 0.0664], ["C", 0.6667, 0.5, 0.0664], ["C", 0.8333, 0.8333, 0.0664], ["C", 0.6667, 1.0, 0.0664], ["C", 0.8333, 0.3333, 0.0664], ["C", 0.0, 0.6667, 0.0664], ["C", 0.0, 0.1667, 0.0664], ["Si", 0.1667, 0.5, 0.1064], ["Si", 0.3333, 0.8333, 0.1064], ["Si", 0.1667, 1.0, 0.1064], ["Si", 0.3333, 0.3333, 0.1064], ["Si", 0.5, 0.6667, 0.1064], ["Si", 0.5, 0.1667, 0.1064], ["Si", 0.6667, 0.5, 0.1064], ["Si", 0.8333, 0.8333, 0.1064], ["Si", 0.6667, 1.0, 0.1064], ["Si", 0.8333, 0.3333, 0.1064], ["Si", 0.0, 0.6667, 0.1064], ["Si", 0.0, 0.1667, 0.1064], ["C", 0.1667, 0.6667, 0.1197], ["C", 0.3333, 0.0, 0.1197], ["C", 0.1667, 0.1667, 0.1197], ["C", 0.3333, 0.5, 0.1197], ["C", 0.5, 0.8333, 0.1197], ["C", 0.5, 0.3333, 0.1197], ["C", 0.6667, 0.6667, 0.1197], ["C", 0.8333, 0.0, 0.1197], ["C", 0.6667, 0.1667, 0.1197], ["C", 0.8333, 0.5, 0.1197], ["C", 0.0, 0.8333, 0.1197], ["C", 0.0, 0.3333, 0.1197], ["Si", 0.1667, 0.6667, 0.1596], ["Si", 0.3333, 0.0, 0.1596], ["Si", 0.1667, 0.1667, 0.1596], ["Si", 0.3333, 0.5, 0.1596], ["Si", 0.5, 0.8333, 0.1596], ["Si", 0.5, 0.3333, 0.1596], ["Si", 0.6667, 0.6667, 0.1596], ["Si", 0.8333, 0.0, 0.1596], ["Si", 0.6667, 0.1667, 0.1596], ["Si", 0.8333, 0.5, 0.1596], ["Si", 0.0, 0.8333, 0.1596], ["Si", 0.0, 0.3333, 0.1596], ["C", 1.0, 0.5, 0.1727], ["C", 0.1667, 0.8333, 0.1727], ["C", 0.0, 0.0, 0.1727], ["C", 0.1667, 0.3333, 0.1727], ["C", 0.3333, 0.6667, 0.1727], ["C", 0.3333, 0.1667, 0.1727], ["C", 0.5, 0.5, 0.1727], ["C", 0.6667, 0.8333, 0.1727], ["C", 0.5, 1.0, 0.1727], ["C", 0.6667, 0.3333, 0.1727], ["C", 0.8333, 0.6667, 0.1727], ["C", 0.8333, 0.1667, 0.1727], ["Si", 1.0, 0.5, 0.2127], ["Si", 0.1667, 0.8333, 0.2127], ["Si", 0.0, 0.0, 0.2127], ["Si", 0.1667, 0.3333, 0.2127], ["Si", 0.3333, 0.6667, 0.2127], ["Si", 0.3333, 0.1667, 0.2127], ["Si", 0.5, 0.5, 0.2127], ["Si", 0.6667, 0.8333, 0.2127], ["Si", 0.5, 1.0, 0.2127], ["Si", 0.6667, 0.3333, 0.2127], ["Si", 0.8333, 0.6667, 0.2127], ["Si", 0.8333, 0.1667, 0.2127], ["C", 0.1667, 0.6667, 0.226], ["C", 0.3333, 0.0, 0.226], ["C", 0.1667, 0.1667, 0.226], ["C", 0.3333, 0.5, 0.226], ["C", 0.5, 0.8333, 0.226], ["C", 0.5, 0.3333, 0.226], ["C", 0.6667, 0.6667, 0.226], ["C", 0.8333, 0.0, 0.226], ["C", 0.6667, 0.1667, 0.226], ["C", 0.8333, 0.5, 0.226], ["C", 0.0, 0.8333, 0.226], ["C", 0.0, 0.3333, 0.226], ["H", 0.1667, 0.6667, 0.2486], ["H", 0.3333, 0.0, 0.2486], ["H", 0.1667, 0.1667, 0.2486], ["H", 0.3333, 0.5, 0.2486], ["H", 0.5, 0.8333, 0.2486], ["H", 0.5, 0.3333, 0.2486], ["H", 0.6667, 0.6667, 0.2486], ["H", 0.8333, 0.0, 0.2486], ["H", 0.6667, 0.1667, 0.2486], ["H", 0.8333, 0.5, 0.2486], ["H", 0.0, 0.8333, 0.2486], ["H", 0.0, 0.3333, 0.2486], ["O", 0.1872, 0.8351, 0.613], ["O", 0.4912, 0.9713, 0.9652], ["Ta", 0.9436, 0.9099, 0.8366], ["O", 0.5576, 0.4933, 0.9133], ["Ta", 0.7775, 0.2625, 0.7685], ["O", 0.325, 0.4805, 0.8714], ["Ta", 0.8211, 0.1692, 0.8413], ["O", 0.3045, 0.007, 0.9109], ["O", 0.5877, 0.1473, 0.7682], ["La", 0.0819, 0.6349, 0.9257], ["Ta", 0.2064, 0.7789, 0.8394], ["Ta", 0.3196, 0.84, 0.6405], ["O", 0.324, 0.2674, 0.7732], ["O", 0.8318, 0.5326, 0.9152], ["O", 0.0778, 0.3916, 0.919], ["O", 0.8327, 0.4726, 0.7767], ["O", 0.5433, 0.2567, 0.8858], ["La", 0.8326, 0.0289, 0.6475], ["O", 0.645, 0.658, 0.6585], ["O", 0.8438, 0.3566, 0.7309], ["O", 0.8842, 0.0804, 0.9099], ["O", 0.7548, 0.5202, 0.8319], ["O", 0.3417, 0.492, 0.6553], ["O", 0.369, 0.7234, 0.9157], ["Ta", 0.7648, 0.5862, 0.7965], ["O", 0.1944, 0.3508, 0.6116], ["O", 0.5154, 0.3369, 0.6554], ["O", 0.1405, 0.332, 0.7242], ["O", 0.9648, 0.9797, 0.6138], ["O", 0.8815, 0.0704, 0.7028], ["O", 0.4209, 0.1907, 0.7262], ["O", 0.2856, 0.2437, 0.6833], ["O", 0.7872, 0.7779, 0.8634], ["O", 0.9843, 0.3153, 0.8607], ["La", 0.57, 0.4687, 0.8649], ["O", 0.2417, 0.8286, 0.7998], ["O", 0.357, 0.937, 0.8567], ["La", 0.3126, 0.0186, 0.759], ["O", 0.5094, 0.5131, 0.6122], ["O", 0.808, 0.5009, 0.6596], ["O", 0.5779, 0.0179, 0.9138], ["O", 0.1441, 0.6246, 0.8682], ["O", 0.0095, 0.0232, 0.8687], ["O", 0.0733, 0.1818, 0.6535], ["Ta", 0.5477, 0.6023, 0.7523], ["O", 0.3445, 0.687, 0.613], ["O", 0.821, 0.1637, 0.613], ["Ta", 0.8541, 0.896, 0.8985], ["O", 0.0876, 0.5675, 0.7573], ["O", 0.3617, 0.6756, 0.9654], ["O", 0.641, 0.814, 0.6131], ["O", 0.6443, 0.7905, 0.7417], ["O", 0.6626, 0.3439, 0.9642], ["O", 0.4778, 0.8171, 0.6585], ["O", 0.0047, 0.5139, 0.9652], ["O", 0.3512, 0.8244, 0.7503], ["O", 0.5138, 0.5003, 0.9656], ["Ta", 0.669, 0.5161, 0.6388], ["O", 0.9916, 0.8681, 0.9178], ["O", 0.0183, 0.0261, 0.9644], ["Ta", 0.9512, 0.2555, 0.7159], ["O", 0.044, 0.7978, 0.842], ["O", 0.8613, 0.7907, 0.7989], ["Ta", 0.2967, 0.261, 0.7218], ["O", 0.1597, 0.8513, 0.9628], ["Ta", 0.263, 0.6809, 0.7754], ["Ta", 0.1768, 0.4732, 0.8515], ["O", 0.2427, 0.6241, 0.8212], ["La", 0.3447, 0.4884, 0.9295], ["Ta", 0.6917, 0.5025, 0.9412], ["O", 0.0423, 0.7912, 0.7463], ["O", 0.9786, 0.5987, 0.6999], ["Ta", 0.0105, 0.217, 0.9375], ["O", 0.7591, 0.6188, 0.7464], ["O", 0.8735, 0.1614, 0.7553], ["Ta", 0.2595, 0.286, 0.6442], ["O", 0.8164, 0.2615, 0.8091], ["O", 0.1384, 0.0807, 0.7364], ["O", 0.8162, 0.6601, 0.9652], ["O", 0.836, 0.0155, 0.8269], ["O", 0.4471, 0.4731, 0.7241], ["O", 0.3634, 0.0097, 0.6599], ["O", 0.4018, 0.2893, 0.834], ["Ta", 0.9911, 0.5177, 0.6611], ["O", 0.3245, 0.1815, 0.6156], ["O", 0.8083, 0.6424, 0.6121], ["Ta", 0.1804, 0.0241, 0.9384], ["Ta", 0.5336, 0.1732, 0.643], ["O", 0.1109, 0.0489, 0.8119], ["Ta", 0.5263, 0.8519, 0.9383], ["Ta", 0.935, 0.5972, 0.7379], ["O", 0.6478, 0.0985, 0.8594], ["Ta", 0.4799, 0.0662, 0.8875], ["O", 0.1694, 0.1841, 0.9226], ["O", 0.575, 0.5375, 0.7904], ["O", 0.8623, 0.1821, 0.9648], ["O", 0.651, 0.3315, 0.6128], ["O", 0.6561, 0.8402, 0.9663], ["O", 0.6659, 0.811, 0.9139], ["La", 0.9003, 0.9234, 0.7462], ["O", 0.3831, 0.5999, 0.7704], ["O", 0.1701, 0.3578, 0.8187], ["O", 0.9747, 0.3561, 0.6784], ["O", 0.9975, 0.5015, 0.6188], ["Ta", 0.256, 0.246, 0.8092], ["O", 0.4886, 0.0087, 0.6135], ["O", 0.1681, 0.3342, 0.9666], ["Ta", 0.487, 0.6674, 0.6403], ["O", 0.3197, 0.1501, 0.9655], ["O", 0.6715, 0.1674, 0.6619], ["O", 0.1791, 0.6851, 0.6614]]}, "structure_after_r2scan": {"lattice_angstrom": [[9.228, 5.328, 0.0], [-9.228, 5.328, 0.0], [0.0, 0.0, 47.344]], "sites_fractional": [["Si", 0.9976, 0.4967, 0.5825], ["Si", 0.1658, 0.8328, 0.5785], ["Si", 0.9914, 0.995, 0.5803], ["Si", 0.1669, 0.333, 0.5786], ["Si", 0.3319, 0.6679, 0.5778], ["Si", 0.3272, 0.1674, 0.58], ["Si", 0.4999, 0.5014, 0.5771], ["Si", 0.663, 0.8315, 0.5787], ["Si", 0.4978, 0.0016, 0.5781], ["Si", 0.6637, 0.3319, 0.5778], ["Si", 0.8306, 0.6643, 0.5778], ["Si", 0.8312, 0.165, 0.5795], ["C", 0.1625, 0.6634, 0.5666], ["C", 0.331, 0.0021, 0.566], ["C", 0.1616, 0.1635, 0.5661], ["C", 0.3334, 0.5021, 0.5653], ["C", 0.4978, 0.8348, 0.5654], ["C", 0.4964, 0.3323, 0.5656], ["C", 0.6661, 0.6673, 0.5648], ["C", 0.8285, 0.9979, 0.5655], ["C", 0.6646, 0.1665, 0.5656], ["C", 0.8333, 0.4976, 0.5663], ["C", 0.9986, 0.8314, 0.5662], ["C", 0.9993, 0.334, 0.5669], ["Si", 0.165, 0.665, 0.5261], ["Si", 0.3328, 0.0008, 0.5258], ["Si", 0.1654, 0.1655, 0.5261], ["Si", 0.3334, 0.5005, 0.5254], ["Si", 0.5, 0.834, 0.5255], ["Si", 0.4989, 0.3327, 0.5256], ["Si", 0.6668, 0.6672, 0.5253], ["Si", 0.8324, 0.9996, 0.5259], ["Si", 0.6663, 0.1663, 0.5257], ["Si", 0.8341, 0.4993, 0.526], ["Si", 0.9999, 0.8332, 0.526], ["Si", 0.9998, 0.3338, 0.5264], ["C", 0.1667, 0.5, 0.5125], ["C", 0.3333, 0.8333, 0.5125], ["C", 0.1667, 1.0, 0.5125], ["C", 0.3333, 0.3333, 0.5125], ["C", 0.5, 0.6667, 0.5125], ["C", 0.5, 0.1667, 0.5125], ["C", 0.6667, 0.5, 0.5125], ["C", 0.8333, 0.8333, 0.5125], ["C", 0.6667, 1.0, 0.5125], ["C", 0.8333, 0.3333, 0.5125], ["C", 0.0, 0.6667, 0.5125], ["C", 0.0, 0.1667, 0.5125], ["Si", 0.1667, 0.5, 0.4725], ["Si", 0.3333, 0.8333, 0.4725], ["Si", 0.1667, 1.0, 0.4725], ["Si", 0.3333, 0.3333, 0.4725], ["Si", 0.5, 0.6667, 0.4725], ["Si", 0.5, 0.1667, 0.4725], ["Si", 0.6667, 0.5, 0.4725], ["Si", 0.8333, 0.8333, 0.4725], ["Si", 0.6667, 1.0, 0.4725], ["Si", 0.8333, 0.3333, 0.4725], ["Si", 0.0, 0.6667, 0.4725], ["Si", 0.0, 0.1667, 0.4725], ["C", 0.1667, 0.6667, 0.4591], ["C", 0.3333, 0.0, 0.4591], ["C", 0.1667, 0.1667, 0.4591], ["C", 0.3333, 0.5, 0.4591], ["C", 0.5, 0.8333, 0.4591], ["C", 0.5, 0.3333, 0.4591], ["C", 0.6667, 0.6667, 0.4591], ["C", 0.8333, 0.0, 0.4591], ["C", 0.6667, 0.1667, 0.4591], ["C", 0.8333, 0.5, 0.4591], ["C", 0.0, 0.8333, 0.4591], ["C", 0.0, 0.3333, 0.4591], ["Si", 0.1667, 0.6667, 0.4193], ["Si", 0.3333, 0.0, 0.4193], ["Si", 0.1667, 0.1667, 0.4193], ["Si", 0.3333, 0.5, 0.4193], ["Si", 0.5, 0.8333, 0.4193], ["Si", 0.5, 0.3333, 0.4193], ["Si", 0.6667, 0.6667, 0.4193], ["Si", 0.8333, 0.0, 0.4193], ["Si", 0.6667, 0.1667, 0.4193], ["Si", 0.8333, 0.5, 0.4193], ["Si", 0.0, 0.8333, 0.4193], ["Si", 0.0, 0.3333, 0.4193], ["C", 1.0, 0.5, 0.4061], ["C", 0.1667, 0.8333, 0.4061], ["C", 0.0, 0.0, 0.4061], ["C", 0.1667, 0.3333, 0.4061], ["C", 0.3333, 0.6667, 0.4061], ["C", 0.3333, 0.1667, 0.4061], ["C", 0.5, 0.5, 0.4061], ["C", 0.6667, 0.8333, 0.4061], ["C", 0.5, 1.0, 0.4061], ["C", 0.6667, 0.3333, 0.4061], ["C", 0.8333, 0.6667, 0.4061], ["C", 0.8333, 0.1667, 0.4061], ["Si", 1.0, 0.5, 0.3661], ["Si", 0.1667, 0.8333, 0.3661], ["Si", 0.0, 0.0, 0.3661], ["Si", 0.1667, 0.3333, 0.3661], ["Si", 0.3333, 0.6667, 0.3661], ["Si", 0.3333, 0.1667, 0.3661], ["Si", 0.5, 0.5, 0.3661], ["Si", 0.6667, 0.8333, 0.3661], ["Si", 0.5, 1.0, 0.3661], ["Si", 0.6667, 0.3333, 0.3661], ["Si", 0.8333, 0.6667, 0.3661], ["Si", 0.8333, 0.1667, 0.3661], ["C", 0.1667, 0.6667, 0.3528], ["C", 0.3333, 0.0, 0.3528], ["C", 0.1667, 0.1667, 0.3528], ["C", 0.3333, 0.5, 0.3528], ["C", 0.5, 0.8333, 0.3528], ["C", 0.5, 0.3333, 0.3528], ["C", 0.6667, 0.6667, 0.3528], ["C", 0.8333, 0.0, 0.3528], ["C", 0.6667, 0.1667, 0.3528], ["C", 0.8333, 0.5, 0.3528], ["C", 0.0, 0.8333, 0.3528], ["C", 0.0, 0.3333, 0.3528], ["H", 0.1667, 0.6667, 0.3302], ["H", 0.3333, 0.0, 0.3302], ["H", 0.1667, 0.1667, 0.3302], ["H", 0.3333, 0.5, 0.3302], ["H", 0.5, 0.8333, 0.3302], ["H", 0.5, 0.3333, 0.3302], ["H", 0.6667, 0.6667, 0.3302], ["H", 0.8333, 0.0, 0.3302], ["H", 0.6667, 0.1667, 0.3302], ["H", 0.8333, 0.5, 0.3302], ["H", 0.0, 0.8333, 0.3302], ["H", 0.0, 0.3333, 0.3302], ["Si", 0.0029, 0.5027, 0.9993], ["Si", 0.1675, 0.8351, 0.9984], ["Si", 0.0029, 0.0036, 0.9992], ["Si", 0.1689, 0.3339, 0.0011], ["Si", 0.3408, 0.6686, 0.0], ["Si", 0.3341, 0.165, 0.0006], ["Si", 0.503, 0.5005, 0.0004], ["Si", 0.6671, 0.8347, 0.001], ["Si", 0.4994, 0.9943, 0.9996], ["Si", 0.6675, 0.333, 0.9998], ["Si", 0.8317, 0.6666, 0.0002], ["Si", 0.839, 0.1692, 0.9994], ["C", 0.171, 0.6698, 0.0119], ["C", 0.3346, 0.9988, 0.0128], ["C", 0.1687, 0.167, 0.0137], ["C", 0.3359, 0.5, 0.0133], ["C", 0.502, 0.8336, 0.0147], ["C", 0.501, 0.3321, 0.0131], ["C", 0.6676, 0.6678, 0.0137], ["C", 0.8363, 0.0017, 0.0128], ["C", 0.6682, 0.1657, 0.0114], ["C", 0.8342, 0.5003, 0.0129], ["C", 0.0004, 0.8342, 0.012], ["C", 0.0023, 0.3358, 0.0133], ["Si", 0.1677, 0.6677, 0.0525], ["Si", 0.3333, 0.9991, 0.0529], ["Si", 0.1668, 0.1665, 0.0533], ["Si", 0.3338, 0.5001, 0.0532], ["Si", 0.5, 0.8332, 0.0536], ["Si", 0.5, 0.3329, 0.0531], ["Si", 0.6666, 0.6668, 0.0533], ["Si", 0.8341, 0.0004, 0.0529], ["Si", 0.6669, 0.1663, 0.0525], ["Si", 0.8334, 0.4999, 0.0529], ["Si", 1.0, 0.8335, 0.0526], ["Si", 0.0002, 0.3338, 0.053], ["C", 0.1667, 0.5, 0.0664], ["C", 0.3333, 0.8333, 0.0664], ["C", 0.1667, 1.0, 0.0664], ["C", 0.3333, 0.3333, 0.0664], ["C", 0.5, 0.6667, 0.0664], ["C", 0.5, 0.1667, 0.0664], ["C", 0.6667, 0.5, 0.0664], ["C", 0.8333, 0.8333, 0.0664], ["C", 0.6667, 1.0, 0.0664], ["C", 0.8333, 0.3333, 0.0664], ["C", 0.0, 0.6667, 0.0664], ["C", 0.0, 0.1667, 0.0664], ["Si", 0.1667, 0.5, 0.1064], ["Si", 0.3333, 0.8333, 0.1064], ["Si", 0.1667, 1.0, 0.1064], ["Si", 0.3333, 0.3333, 0.1064], ["Si", 0.5, 0.6667, 0.1064], ["Si", 0.5, 0.1667, 0.1064], ["Si", 0.6667, 0.5, 0.1064], ["Si", 0.8333, 0.8333, 0.1064], ["Si", 0.6667, 1.0, 0.1064], ["Si", 0.8333, 0.3333, 0.1064], ["Si", 0.0, 0.6667, 0.1064], ["Si", 0.0, 0.1667, 0.1064], ["C", 0.1667, 0.6667, 0.1197], ["C", 0.3333, 0.0, 0.1197], ["C", 0.1667, 0.1667, 0.1197], ["C", 0.3333, 0.5, 0.1197], ["C", 0.5, 0.8333, 0.1197], ["C", 0.5, 0.3333, 0.1197], ["C", 0.6667, 0.6667, 0.1197], ["C", 0.8333, 0.0, 0.1197], ["C", 0.6667, 0.1667, 0.1197], ["C", 0.8333, 0.5, 0.1197], ["C", 0.0, 0.8333, 0.1197], ["C", 0.0, 0.3333, 0.1197], ["Si", 0.1667, 0.6667, 0.1596], ["Si", 0.3333, 0.0, 0.1596], ["Si", 0.1667, 0.1667, 0.1596], ["Si", 0.3333, 0.5, 0.1596], ["Si", 0.5, 0.8333, 0.1596], ["Si", 0.5, 0.3333, 0.1596], ["Si", 0.6667, 0.6667, 0.1596], ["Si", 0.8333, 0.0, 0.1596], ["Si", 0.6667, 0.1667, 0.1596], ["Si", 0.8333, 0.5, 0.1596], ["Si", 0.0, 0.8333, 0.1596], ["Si", 0.0, 0.3333, 0.1596], ["C", 1.0, 0.5, 0.1727], ["C", 0.1667, 0.8333, 0.1727], ["C", 0.0, 0.0, 0.1727], ["C", 0.1667, 0.3333, 0.1727], ["C", 0.3333, 0.6667, 0.1727], ["C", 0.3333, 0.1667, 0.1727], ["C", 0.5, 0.5, 0.1727], ["C", 0.6667, 0.8333, 0.1727], ["C", 0.5, 1.0, 0.1727], ["C", 0.6667, 0.3333, 0.1727], ["C", 0.8333, 0.6667, 0.1727], ["C", 0.8333, 0.1667, 0.1727], ["Si", 1.0, 0.5, 0.2127], ["Si", 0.1667, 0.8333, 0.2127], ["Si", 0.0, 0.0, 0.2127], ["Si", 0.1667, 0.3333, 0.2127], ["Si", 0.3333, 0.6667, 0.2127], ["Si", 0.3333, 0.1667, 0.2127], ["Si", 0.5, 0.5, 0.2127], ["Si", 0.6667, 0.8333, 0.2127], ["Si", 0.5, 1.0, 0.2127], ["Si", 0.6667, 0.3333, 0.2127], ["Si", 0.8333, 0.6667, 0.2127], ["Si", 0.8333, 0.1667, 0.2127], ["C", 0.1667, 0.6667, 0.226], ["C", 0.3333, 0.0, 0.226], ["C", 0.1667, 0.1667, 0.226], ["C", 0.3333, 0.5, 0.226], ["C", 0.5, 0.8333, 0.226], ["C", 0.5, 0.3333, 0.226], ["C", 0.6667, 0.6667, 0.226], ["C", 0.8333, 0.0, 0.226], ["C", 0.6667, 0.1667, 0.226], ["C", 0.8333, 0.5, 0.226], ["C", 0.0, 0.8333, 0.226], ["C", 0.0, 0.3333, 0.226], ["H", 0.1667, 0.6667, 0.2486], ["H", 0.3333, 0.0, 0.2486], ["H", 0.1667, 0.1667, 0.2486], ["H", 0.3333, 0.5, 0.2486], ["H", 0.5, 0.8333, 0.2486], ["H", 0.5, 0.3333, 0.2486], ["H", 0.6667, 0.6667, 0.2486], ["H", 0.8333, 0.0, 0.2486], ["H", 0.6667, 0.1667, 0.2486], ["H", 0.8333, 0.5, 0.2486], ["H", 0.0, 0.8333, 0.2486], ["H", 0.0, 0.3333, 0.2486], ["O", 0.1859, 0.8324, 0.6131], ["O", 0.4907, 0.9671, 0.9654], ["Ta", 0.9485, 0.8977, 0.8368], ["O", 0.5441, 0.4694, 0.9134], ["Ta", 0.7791, 0.2431, 0.7687], ["O", 0.3224, 0.4651, 0.8718], ["Ta", 0.8211, 0.1482, 0.8414], ["O", 0.311, 0.002, 0.9117], ["O", 0.589, 0.1291, 0.7676], ["La", 0.0729, 0.6303, 0.9258], ["Ta", 0.2111, 0.764, 0.8392], ["Ta", 0.3173, 0.8349, 0.6404], ["O", 0.3218, 0.256, 0.7715], ["O", 0.824, 0.5291, 0.9151], ["O", 0.0749, 0.3815, 0.9192], ["O", 0.8354, 0.4542, 0.7773], ["O", 0.5481, 0.2405, 0.8844], ["La", 0.8381, 0.0253, 0.6465], ["O", 0.646, 0.6544, 0.6585], ["O", 0.8481, 0.3411, 0.7312], ["O", 0.8864, 0.0666, 0.9102], ["O", 0.758, 0.5067, 0.8327], ["O", 0.3418, 0.4885, 0.6556], ["O", 0.3713, 0.7205, 0.9158], ["Ta", 0.7699, 0.5701, 0.7972], ["O", 0.1927, 0.3439, 0.6122], ["O", 0.5159, 0.3347, 0.6553], ["O", 0.1399, 0.3147, 0.7249], ["O", 0.9668, 0.9767, 0.6135], ["O", 0.8817, 0.0552, 0.7024], ["O", 0.4258, 0.1784, 0.7256], ["O", 0.2919, 0.2416, 0.6837], ["O", 0.7928, 0.7654, 0.8637], ["O", 0.9817, 0.2975, 0.8608], ["La", 0.5697, 0.4521, 0.8655], ["O", 0.2575, 0.8182, 0.7996], ["O", 0.3596, 0.9172, 0.8581], ["La", 0.3174, 0.998, 0.7568], ["O", 0.5097, 0.5106, 0.6125], ["O", 0.8132, 0.5015, 0.6599], ["O", 0.587, 0.014, 0.9149], ["O", 0.1445, 0.6096, 0.8681], ["O", 0.013, 0.0105, 0.8688], ["O", 0.0807, 0.1702, 0.6543], ["Ta", 0.5522, 0.5877, 0.7534], ["O", 0.3436, 0.6827, 0.6132], ["O", 0.8231, 0.1618, 0.6132], ["Ta", 0.8559, 0.8816, 0.8992], ["O", 0.0899, 0.5484, 0.758], ["O", 0.3663, 0.6728, 0.9657], ["O", 0.6416, 0.8125, 0.6134], ["O", 0.6489, 0.7771, 0.7435], ["O", 0.6634, 0.3414, 0.9645], ["O", 0.4734, 0.8102, 0.659], ["O", 0.0058, 0.5128, 0.9653], ["O", 0.3532, 0.8033, 0.7491], ["O", 0.5148, 0.4989, 0.9658], ["Ta", 0.6725, 0.5138, 0.6387], ["O", 0.998, 0.8593, 0.9183], ["O", 0.0199, 0.0237, 0.9643], ["Ta", 0.953, 0.2415, 0.7151], ["O", 0.0504, 0.7853, 0.8412], ["O", 0.8645, 0.7741, 0.7994], ["Ta", 0.301, 0.249, 0.7222], ["O", 0.1612, 0.8485, 0.9632], ["Ta", 0.2668, 0.6649, 0.7754], ["Ta", 0.1729, 0.4548, 0.8517], ["O", 0.2367, 0.6039, 0.8211], ["La", 0.3415, 0.4833, 0.9294], ["Ta", 0.6847, 0.4966, 0.942], ["O", 0.0477, 0.7741, 0.7478], ["O", 0.9794, 0.5832, 0.7007], ["Ta", 0.0102, 0.2071, 0.9378], ["O", 0.7621, 0.6017, 0.7469], ["O", 0.8746, 0.1432, 0.755], ["Ta", 0.2646, 0.2825, 0.6441], ["O", 0.8132, 0.2397, 0.8092], ["O", 0.1431, 0.0618, 0.7355], ["O", 0.8144, 0.6555, 0.9653], ["O", 0.8379, 0.9964, 0.8261], ["O", 0.4506, 0.4611, 0.7249], ["O", 0.3622, 0.0048, 0.6598], ["O", 0.4062, 0.2792, 0.8325], ["Ta", 0.9915, 0.5073, 0.6604], ["O", 0.3282, 0.1783, 0.6154], ["O", 0.8102, 0.6418, 0.6121], ["Ta", 0.1858, 0.0208, 0.9387], ["Ta", 0.5324, 0.1691, 0.6428], ["O", 0.1162, 0.0366, 0.8118], ["Ta", 0.5269, 0.846, 0.9394], ["Ta", 0.9381, 0.5803, 0.7386], ["O", 0.6505, 0.0764, 0.8602], ["Ta", 0.4833, 0.0509, 0.8881], ["O", 0.1733, 0.1794, 0.9227], ["O", 0.5797, 0.5204, 0.791], ["O", 0.8634, 0.1782, 0.9648], ["O", 0.6527, 0.3307, 0.613], ["O", 0.6592, 0.8393, 0.9668], ["O", 0.6688, 0.7953, 0.915], ["La", 0.9042, 0.9091, 0.7457], ["O", 0.3898, 0.586, 0.7724], ["O", 0.1688, 0.3395, 0.8189], ["O", 0.9772, 0.3451, 0.6781], ["O", 0.9972, 0.4954, 0.6185], ["Ta", 0.2587, 0.234, 0.8081], ["O", 0.4886, 0.005, 0.6137], ["O", 0.169, 0.3309, 0.9665], ["Ta", 0.4869, 0.6635, 0.6403], ["O", 0.3227, 0.1478, 0.9658], ["O", 0.6696, 0.1654, 0.6622], ["O", 0.1738, 0.6808, 0.6615]]}, "definitions": "The barrier for holes is the channel's valence edge less the insulator's, and that for electrons is the insulator's conduction edge less the channel's. By our own rule, the glass's valence edge passes over one filled level for every 20 anions, which in oxides usually puts it 0.2 to 0.7 eV under the highest, and with nitrogen can put it further. Its conduction edge passes over up to as many empty levels that are spread over fewer than ten atoms.", "run_times": ["r²SCAN and HSE06 on the channel's crystal (8 atoms): 8 s on 16 vCPUs (Intel Xeon).", "melt, quench and vibrations of the glass with PET-MAD, 6 runs (99 atoms): 1,501 to 2,446 s each on 4 vCPUs (AMD EPYC).", "r²SCAN relaxation of the glass in the DFT code, 6 runs (99 atoms): 170 to 598 s each on 16 vCPUs (AMD EPYC, Intel Xeon).", "levels of the glass in the DFT code, once with HSE06 and twice with dielectric-dependent PBE0, 6 runs (99 atoms): 294 to 474 s each on 16 vCPUs (AMD EPYC, Intel Xeon).", "melt and quench of the insulator on the channel with PET-MAD, 10 runs (279 atoms): 674 to 2,924 s each on 16 vCPUs (AMD EPYC, Intel Xeon).", "r²SCAN relaxation of the stack in the DFT code, 10 runs (375 atoms): 217 to 398 s each on 16 vCPUs (AMD EPYC, Intel Xeon)."]}